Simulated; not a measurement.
{"formula": "LiSr2(CN2)Br3", "space_group": "Fd-3m", "property": "point defect", "of": {"defect": "Sr on Li's site"}, "method": {"name": "HSE06 supercell at one k-point, with the atoms held where r²SCAN left them after a search in PBEsol, and corrected for its size", "program": "VASP 6.6.1, with our DFT code for the band gap and the permittivities, and pydefect 0.10.1 for the correction"}, "notes": ["Charges from +1 to −1 were calculated, in a supercell of 72 atoms whose images lie 10.3 Å apart. There, at one mean-value k-point, away from Γ, VASP relaxed twelve defect structures with PBEsol, and then, with r²SCAN, the best at each charge that the defect held. A relaxation stops, often at its first step in the second functional, once it is predicted to gain under 4 meV more in the first or 8 meV in the second, and that gain is counted. One that runs out of steps may have up to 50 meV left. The size correction (after Kumagai and Oba) uses a static permittivity of 12.5.", "Only the nearest neighbours are listed, so longer bonds may be left out.", "The remaining notes are on the crystal's structure and ground state.", "The gap in r²SCAN is typically 20 to 30% too narrow, by our tests."], "caution": "Some of these results are doubtful; see the notes after them.", "structure": {"origin_choice": 2, "cell": {"a": 14.632}, "sites": [["Li", "16c", 0, 0, 0], ["Sr", "32e", 0.2783, 0.2783, 0.2783], ["C", "16d", 0.5, 0.5, 0.5], ["N", "32e", 0.4517, 0.4517, 0.4517], ["Br", "48f", 0.3211, 0.125, 0.125]], "relaxed_in": "r²SCAN", "starting_structure": "a calculated one from the Materials Project"}, "values": {"host_band_gap_eV": 5.22, "stable_charges": [1, 0], "further_charges_may_be_stable": true, "transition_levels": [{"charges": "+1/0", "above_valence_band_eV": null, "below_conduction_band_eV": null}]}, "ground_state": {"method": "r²SCAN", "program": "our DFT code", "energy_above_hull_meV_per_atom": 0, "magnetic_order": "none"}, "notes_on_the_results": {"notes": ["VASP then ran HSE06 on two of the defect's structures and on the perfect cell, with the atoms held. Those are the states that were stable in r²SCAN or might become so, and the hybrid hasn't tested any other charge. The valence-band top is the perfect cell's highest level, moved by r²SCAN's step from its k-point to the true top, and the gap of 5.2 eV is HSE06's by our DFT code.", "As the Fermi level rises through the gap, the defect's charge goes from +1 to 0. (+1/0) isn't settled: at a charge of 0, the study in r²SCAN, with self-interaction taken out, traps its electron, and the hybrid binds it less than that study does, and by under 0.6 eV if at all, on a structure from that study. It isn't known whether the defect can turn negative.", "Counting from the valence-band top, the study from r²SCAN's energies, in the same gap, has (+1/0) at 4.48 eV. That study's energy at a charge of 0 isn't plain r²SCAN's, whose self-interaction tends to spread a carrier. The trapped electron's energy is taken from its orbital, as calculated in the same structure without that carrier.", "At a charge of +1, it has 6 Br at 2.93 to 2.97 Å, where Li had 6 Br at 2.79 Å.", "With self-interaction taken out, the study in r²SCAN traps an electron 0.74 eV from the conduction-band bottom, at a charge of 0. Methods can differ by half an eV or more on such a carrier, even on one structure.", "These further numbers aren't settled. A state at a charge of 0 isn't counted, since a carrier is bound less than in r²SCAN with its self-interaction taken out. If it is counted, then by HSE06's own states, at +1 and 0, (+1/0) lies 0.16 eV below the conduction-band bottom.", "No starting structure put a second electron into the first one's distortion, so a state with two may lie lower than any here, which would deepen its level or add one.", "HSE06 often makes so wide a gap too narrow, by a few tenths of an eV or, in the widest, by over 2 eV, so levels may lie further from one edge or both than is given, and one just inside the true gap may be missed."], "on_the_method": {"known_error": "This sort of defect wasn't checked systematically, but donors' levels deeper than 0.1 eV were 0.3 eV from measured ones on average, and anion vacancies' 0.5 eV."}}, "run_times": {"this_property": ["Our DFT code, r²SCAN single point (36 atoms, 16 k-points): 15 s on 4 vCPUs (Intel Xeon).", "Our DFT code, HSE06 single point (36 atoms, 2×2×2 k-mesh): 86 s on 16 vCPUs (Intel Xeon).", "Our DFT code, r²SCAN single point with band energies (36 atoms, 3×3×3 k-mesh, bands at 4 k-points): 48 s on 4 vCPUs (Intel Xeon).", "Our DFT code, r²SCAN DFPT Γ-point phonons, permittivity and Born charges with their ground state (36 atoms, 16 k-points, further k-points of its own for the field's response): 2.1 min on 16 vCPUs (Intel Xeon).", "pydefect, finite-size charge corrections, 18 runs: 2 to 5 s each on 4 vCPUs, summing to 55 s.", "Its runs, timed or not, include those on the perfect crystal, and the semilocal search for the defect's structures."]}}